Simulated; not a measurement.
{"formula": "TaMnRuAl", "space_group": "P4mm", "property": "orbital make-up of the electronic states", "method": {"name": "r²SCAN, with Löwdin's projections of the states", "program": "our DFT code", "known_error": "In our tests on 61 crystals, our DFT code and VASP agreed within 0.05 eV on a centre and 1 point on a share nine times in ten, but another choice of orbitals often changes a share by 10 to 60% of itself, and typically moves a centre by 0.1 eV, or by 0.3 for an early metal's d and 0.7 for a metal's p."}, "notes": ["Our DFT code projects the states on free atoms' orbitals, made orthogonal by Löwdin's method, and our own script averages over energy, so counts and shares are approximate.", "A shell's centre is the mean energy of the middle 80% of its filled states, over all its element's atoms, and its marks are the means around their 10% and 90% points. Its count includes its share of the bonds, so a formally empty shell has one too.", "Energies are from the Fermi level, and states are counted down to −12 eV, or −17 for Ta 5d and Al 3p. A shell may have gaps between its marks, so its centre is a mean and needn't be a level. Weight in a distant band can pull a mark far out, and the centre too.", "Densities of states are of both spins, and are converged to about 5%, except beside narrow peaks and in dips. Those at the Fermi level are averaged over about 0.1 eV, so beside a steep edge they take in its tail.", "The rest of the states lies in shells that aren't named, such as most elements' outer s, or in no orbital, as between the atoms. Most metals' empty p shells aren't projected on, so their neighbours' counts and shares take in part of that weight.", "These states are calculated without spin–orbit coupling, which would split Ta 5d.", "The remaining notes are on the crystal's structure and ground state.", "r²SCAN can give a metal moments that are too large, or that the real one lacks, and can choose the wrong order."], "caution": "The crystal's structure or ground state is in some doubt; see the notes after the results.", "values": {"filled_shells": {"Ta 5d": {"electrons_per_atom": 3.9, "centre_eV": -2.99, "lower_mark_eV": -5.1, "upper_mark_eV": -0.7}, "Mn 3d": {"electrons_per_atom": 5.8, "centre_eV": -2.33, "lower_mark_eV": -4.1, "upper_mark_eV": -0.5}, "Ru 4d": {"electrons_per_atom": 7.4, "centre_eV": -3.04, "lower_mark_eV": -5.1, "upper_mark_eV": -1.3}, "Al 3p": {"electrons_per_atom": 2.3, "centre_eV": -3.76, "lower_mark_eV": -7.0, "upper_mark_eV": -1.1}}, "states_at_the_fermi_level_per_eV_per_atom": 0.43, "mean_states_per_eV_per_atom_in_ranges_from_the_fermi_level": {"−1.5 to 0 eV": 0.67, "−0.3 to 0 eV": 0.51, "0 to 0.3 eV": 0.54, "0 to 1.5 eV": 0.65}, "shares_at_the_fermi_level_percent": {"Mn 3d": 45, "Ta 5d": 25, "Ru 4d": 17, "Al 3p": 4, "the rest": 8}, "states_at_the_fermi_level_per_eV_per_atom_of_its_element": {"Ta 5d": 0.44, "Mn 3d": 0.77, "Ru 4d": 0.3, "Al 3p": 0.076}}, "structure": {"cell": {"a": 3.094, "c": 6.024}, "sites": [["Ta", "1a", 0, 0, 0], ["Mn", "1b", 0.5, 0.5, 0.2548], ["Ru", "1b", 0.5, 0.5, 0.7417], ["Al", "1a", 0, 0, 0.4986]], "relaxed_in": "r²SCAN", "starting_structure": "a calculated one from the Alexandria database"}, "ground_state": {"method": "r²SCAN", "program": "our DFT code", "energy_above_hull_meV_per_atom": 120, "magnetic_order": "antiferromagnetic"}, "notes_on_the_results": {"notes": ["Within 1.5 eV of the Fermi level the density of states, per eV and atom and averaged over about 0.1 eV, is highest (0.95) at −0.40 eV. Within 1.5 eV of the Fermi level it is lowest (0.40) at −0.05 eV.", "The remaining notes are on the crystal's structure and ground state.", "In its magnetic order, a distortion strains the crystal by up to 0.4%, which is averaged out in the structure that is given."]}, "run_times": {"this_property": ["Our DFT code, r²SCAN single point with density of states (8 atoms, 588 k-points, 3,024-point k-mesh for the density of states, spin-polarised): 91 s on 16 vCPUs (Intel Xeon)."]}}